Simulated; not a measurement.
{"formula": "BaHf(PO4)2", "space_group": "C2/m", "property": "Bader charges", "method": {"name": "r²SCAN, with Bader's analysis of the density", "program": "our DFT code", "known_error": "In our tests on over 100 crystals, our DFT code's and VASP's mean charges of an element differed by 0.01 e in the median, and by about 0.3 e at most, in perchlorates, where our DFT code's match a calculation with all the electrons."}, "notes": ["Sites are numbered by element in the order of the structure's list, and are given only where an element's atoms differ by 0.05 e or more.", "A Bader charge is not an oxidation state: in a salt it's usually smaller, and in an alloy it also counts how the atoms share the space.", "Our own script averages the atoms' charges, and gives any maximum of the density on a bond between two like atoms of a non-metal or metalloid to those atoms.", "The values leave out spin–orbit coupling.", "The remaining notes are on the crystal's structure and ground state.", "The gap in r²SCAN is typically 20 to 30% too narrow, by our tests."], "structure": {"cell": {"a": 8.556, "b": 5.311, "c": 7.891, "beta": 93.41}, "sites": [["Ba", "2a", 0, 0, 0], ["Hf", "2c", 0, 0, 0.5], ["P", "4i", 0.3632, 0, 0.7193], ["O", "4i", 0.2277, 0, 0.5836], ["O", "4i", 0.3131, 0, 0.8996], ["O", "8j", 0.0356, 0.2636, 0.3112]], "relaxed_in": "r²SCAN", "starting_structure": "a calculated one from the Materials Project"}, "values": {"mean_charges_e": {"Ba": 1.73, "Hf": 2.84, "P": 3.89, "O": -1.54}, "charges_of_unlike_sites_e": {"O1": -1.52, "O2": -1.58, "O3": -1.54}, "mean_basin_volumes_Å3": {"Ba": 25.7, "Hf": 9.8, "P": 2.8, "O": 16.7}}, "ground_state": {"method": "r²SCAN", "program": "our DFT code", "energy_above_hull_meV_per_atom": 0, "magnetic_order": "none"}, "notes_on_the_results": {"notes": ["The basins leave out 3% of the cell, where the density is under 0.001 electrons per bohr³."]}, "run_times": {"this_property": ["Our DFT code, r²SCAN single point with Bader charges (12 atoms, 240 k-points): 13 s on 4 vCPUs (AMD EPYC)."]}}